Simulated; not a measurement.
{"formula": "SnV2O6", "space_group": "C2/m", "property": "relaxed structure and formation energy", "method": {"name": "r²SCAN", "program": "dft", "known_error": "On oxides and halides in our tests, it missed measured formation enthalpies by 0.07 eV per atom and volumes by 1% on average. Its competing phases and elements may have used any of our builds. Put on one zero, their energies agreed within 0.13 meV per atom in nine of ten, but about one magnetic run in fifty ended in another state."}, "notes": ["The values with spin–orbit coupling rest on a further run, with no atom moved and the spins started along c. All the others leave it out.", "The hull is built from a list of measured and predicted phases of these elements, in the same method. Most of those were relaxed by a learned potential and then loosely by DFT, which in a few left the potential's cell as it was.", "In our tests the cohesive energies of 22 transition metals missed by 0.4 eV per atom on average, and a compound carries its elements' errors in proportion.", "The states at the Fermi level are averaged over about 0.1 eV.", "A label such as O1 counts that element's sites, in the structure's order.", "The formation energy is relative to grey Sn, bcc V and O₂ molecules.", "Without a U, r²SCAN can turn an insulating oxide or halide with moments into a metal.", "r²SCAN can give a metal moments that are too large, or that the real one lacks, and can choose the wrong order."], "caution": "Some of these results are doubtful; see the notes after them.", "values": {"formation_energy_eV_per_atom": -2.294, "energy_above_hull_meV_per_atom": 88, "cohesive_energy_eV_per_atom": 5.59, "band_gap_eV": 0.0, "states_at_fermi_level_per_eV_per_atom": 0.19, "unenhanced_sommerfeld_coefficient_mJ_per_K2_per_mol_of_atoms": 0.44, "density_g_per_cm3": 5.24, "volume_Å3_per_atom": 11.14, "magnetic_order": "ferromagnetic", "kind_of_order_is_decided_in_this_method": false, "net_moment_μB_per_formula_unit": 2.0, "formation_energy_with_spin_orbit_eV_per_atom": -2.291, "band_gap_with_spin_orbit_eV": 0.0, "states_at_fermi_level_with_spin_orbit_per_eV_per_atom": 0.19, "dimensions_of_bonding": 3, "is_polar": false, "nearest_neighbours_Å": {"V–O": 1.78, "Sn–O": 2.07}, "neighbours": {"Sn": "6 O (2 at 2.07 and 4 at 2.15 Å) [SnO₆ octahedron, angles 72 to 108°]", "V": "6 O at 1.78 to 2.18 Å [VO₆ octahedron, uneven bonds, angles 74 to 105°]", "O1": "2 V at 1.78 and 2.09 Å and 1 Sn at 2.07 Å", "O2": "3 V (2 at 1.80 and 1 at 2.18 Å, the nearest two 149° apart)", "O3": "1 V at 1.91 Å and 2 Sn at 2.15 Å"}, "shortest_distances_of_other_pairs_Å": {"V–V": 2.86, "Sn–Sn": 3.47, "Sn–V": 3.54}, "lowest_mixture_of_other_formulas": [{"formula": "VO2", "space_group": "C2/m", "share_of_atoms": 0.667, "formation_energy_eV_per_atom": -2.638, "structure_is_from": "our own calculations"}, {"formula": "SnO2", "space_group": "P4_2/mnm", "share_of_atoms": 0.333, "formation_energy_eV_per_atom": -1.869, "structure_is_from": "the Materials Project"}], "energy_above_that_mixture_meV_per_atom": 88}, "structure": {"cell": {"a": 9.637, "b": 3.471, "c": 6.721, "beta": 116.88}, "sites": [["Sn", "2a", 0, 0, 0], ["V", "4i", 0.1663, 0, 0.6128], ["O", "4i", 0.0211, 0, 0.7076], ["O", "4i", 0.3024, 0, 0.4269], ["O", "4i", 0.3529, 0, 0.8893]], "relaxed_in": "r²SCAN", "before_relaxation": {"source": "a calculated one from the Alexandria database", "space_group": "C2/m", "cell": {"a": 9.776, "b": 3.67, "c": 6.571, "beta": 116.15}, "sites": [["Sn", "2a", 0, 0, 0], ["V", "4i", 0.1809, 0, 0.6216], ["O", "4i", 0.0231, 0, 0.7003], ["O", "4i", 0.2726, 0, 0.3997], ["O", "4i", 0.3572, 0, 0.9002]]}}, "notes_on_the_results": {"notes": ["A learned potential took the relaxation's first steps, and DFT finished it. Its relaxation looked for no distortion of lower symmetry, except any that an order of spins or orbitals brings. A separate calculation of its harmonic phonons, in the same method, gave an imaginary mode. That may mean that the crystal would distort at 0 K, but in a metal or a magnet it can also be only an error of that calculation. These values are for the structure as given.", "Through its 6 O, Sn shares edges with 2 Sn, and corners with 8 V. Through its 6 O, V shares edges with 3 V, and corners with 4 Sn and 2 V (V–O–V 149°).", "Another structure of this formula, one built by analogy with a form of PbV₂O₆, in space group C2/m too but with its atoms arranged differently, lies 41 meV per atom above the crystal.", "The magnetic order is undecided, since the lowest states are too close to rank with confidence.", "Its electrons could fill whole bands, but these overlap the next by at least 0.79 eV."]}, "run_times": {"relaxation_and_ground_state": ["The learned potential PET-OMat, first guess at the structure, which DFT may not use (9 atoms): 11 s on 4 vCPUs (AMD EPYC).", "r²SCAN single point, 9 runs (9 atoms): from 7 s (200 k-points, light settings) to 15 s (240 k-points, spin-polarised, light settings) on 4 vCPUs (AMD EPYC), summing to 1.7 min.", "r²SCAN single point, 16 runs (spin-polarised): from 6 s (18 atoms, 108 k-points, light settings) to 20 s (18 atoms, 240 k-points) on 16 vCPUs (AMD EPYC), summing to 3.3 min.", "r²SCAN relaxation, 5 runs (spin-polarised): from 26 s (9 atoms, 432 k-points, 14 steps) to 38 s (18 atoms, 224 k-points, 8 steps) on 16 vCPUs (AMD EPYC), summing to 2.6 min.", "r²SCAN single point with band energies, 3 runs (9 atoms, 864 k-points, spin-polarised): from 12 s (bands at 15 k-points) to 23 s (bands at 577 k-points) on 16 vCPUs (AMD EPYC), summing to 48 s.", "r²SCAN single point with density of states (9 atoms, 225 k-points, 1,800-point k-mesh for the density of states, spin-polarised): 10 s on 16 vCPUs (AMD EPYC).", "r²SCAN+SOC single point with density of states (9 atoms, 225 k-points, 1,800-point k-mesh for the density of states): 91 s on 16 vCPUs (AMD EPYC).", "Together these used 2.4 vCPU-hours."]}}